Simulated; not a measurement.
{"formula": "Zr4NbC4", "space_group": "I4/m", "property": "phonon-limited electrical resistivity", "method": {"name": "An attempt at harmonic phonons and their coupling to each spin's electrons by linear response in PBEsol, without spin–orbit coupling", "program": "dft", "known_error": "It leaves out magnons and disorder of the spins, and in our tests it gave 0.24 to 0.79 times the measured resistivities of seven magnets that are ordered at 300 K, and Fe's current a polarisation of 21%, against 77% measured in a film (arXiv:2412.20531)."}, "notes": ["It's in PBEsol since we don't run r²SCAN's linear response on magnets."], "caution": "The crystal's structure or ground state is in some doubt; see the notes after the results.", "structure": {"cell": {"a": 7.329, "c": 4.724}, "sites": [["Zr", "8h", 0.1912, 0.3913, 0], ["Nb", "2a", 0, 0, 0], ["C", "8h", 0.0943, 0.708, 0]], "relaxed_in": "r²SCAN", "starting_structure": "a calculated one from the Alexandria database"}, "values": {"resistivity_300K_microohm_cm": null}, "ground_state": {"method": "r²SCAN", "program": "dft", "energy_above_hull_meV_per_atom": 64, "magnetic_order": "ferromagnetic", "kind_of_order_is_decided_in_this_method": false}, "notes_on_the_results": {"notes": ["No value is given. PBEsol loses its moments, so the response would be of another state than the ground state's. Either state may be the real one.", "The remaining notes are on the crystal's structure and ground state.", "The magnetic order is undecided, since the lowest states are too close to rank with confidence. DFT often gives a metal weak moments that the real one lacks, so this one's may not be real."]}, "run_times": {"this_property": ["PBEsol single point, 3 runs (9 atoms): from 11 s (96 k-points, spin-polarised) to 42 s (768 k-points, spin-polarised) on 4 vCPUs (Intel Xeon), summing to 74 s.", "PBEsol relaxation (9 atoms, 320 k-points, 6 steps): 24 s on 4 vCPUs (Intel Xeon).", "Together these used 6.5 vCPU-minutes."]}}